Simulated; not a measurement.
{"formula": "Ce4OS4Cl2", "space_group": "Cmc2_1", "property": "electric field gradients and quadrupole couplings", "method": {"name": "r²SCAN", "program": "dft", "known_error": "In our tests on 74 crystals, none a known magnet or with a U, 83 quadrupole couplings lay typically 10% from the measured ones, but small ones can be far off, and in four salts with nearly degenerate d orbitals Fe's Mössbauer splittings were mostly 1.6 to 3 times too large."}, "notes": ["The gradients are for atoms at rest. Vzz is the tensor's principal value of largest size. A coupling is the size of eQVzz/h, for the isotope's tabulated quadrupole moment Q (Stone, IAEA, INDC(NDS)-0833, 2021). A site's number counts its element's sites in the structure's order.", "Spin–orbit coupling is left out, which can move the gradients at and beside Ce. In our tests it moved some heavy elements' by next to nothing, and Bi's in Bi₂Se₃ by over half.", "The gradients are those of the magnetic state, whose order, uneven filling of the orbitals or slight distortion can give a site a gradient or an asymmetry that the structure's symmetry forbids. Where it makes a site's atoms differ, the largest is given. An NQR line leaves out the hyperfine field of that order, which would split it.", "The remaining notes are on the crystal's structure and ground state.", "r²SCAN leaves the 4f electron of trivalent Ce at the Fermi level, which can make an insulator a metal. A partly filled 4f shell has several states in r²SCAN, and a calculation can end in one that is up to 0.1 eV per atom above the lowest.", "Beside the open 4f shell of trivalent Ce, Eu or Yb, the gap in r²SCAN usually opens at the 4f levels, and was 4 to 8 times too narrow in our tests on five oxides.", "r²SCAN can choose the wrong magnetic order, or give one to a crystal that really has none."], "caution": "Some of these results are doubtful; see the notes after them.", "values": {"sites": {"Ce1": {"Vzz_1e21_V_per_m2": null}, "Ce2": {"Vzz_1e21_V_per_m2": null}, "Ce3": {"Vzz_1e21_V_per_m2": null}, "O": {"Vzz_1e21_V_per_m2": 1.25, "asymmetry": 0.11, "isotope": "17O", "quadrupole_coupling_size_MHz": 0.772, "highest_NQR_line_MHz": 0.231}, "S1": {"Vzz_1e21_V_per_m2": 1.85, "asymmetry": 0.63, "isotope": "33S", "quadrupole_coupling_size_MHz": 3.11, "highest_NQR_line_MHz": 1.66}, "S2": {"Vzz_1e21_V_per_m2": 1.3, "asymmetry": 0.86, "isotope": "33S", "quadrupole_coupling_size_MHz": 2.18, "highest_NQR_line_MHz": 1.22}, "S3": {"Vzz_1e21_V_per_m2": 1.46, "asymmetry": 0.18, "isotope": "33S", "quadrupole_coupling_size_MHz": 2.44, "highest_NQR_line_MHz": 1.23}, "Cl": {"Vzz_1e21_V_per_m2": -2.4, "asymmetry": 0.26, "Vzz_axis": "at 81° to its shortest bond (to Ce)", "isotope": "35Cl", "quadrupole_coupling_size_MHz": 4.74, "highest_NQR_line_MHz": 2.4}}}, "structure": {"cell": {"a": 9.202, "b": 16.152, "c": 6.979}, "sites": [["Ce", "4a", 0, 0.1816, 0], ["Ce", "4a", 0, 0.306, 0.45], ["Ce", "8b", 0.2069, 0.1011, 0.4701], ["O", "4a", 0, 0.1679, 0.3506], ["S", "4a", 0, 0.0394, 0.7508], ["S", "4a", 0, 0.367, 0.0735], ["S", "8b", 0.2067, 0.2389, 0.7357], ["Cl", "8b", 0.1987, 0.4348, 0.5755]], "relaxed_in": "r²SCAN", "starting_structure": "a calculated one from the Materials Project"}, "ground_state": {"method": "r²SCAN", "program": "dft", "energy_above_hull_meV_per_atom": 20, "magnetic_order": "ferromagnetic", "kind_of_order_is_decided_in_this_method": false}, "notes_on_the_results": {"notes": ["In 10²¹ V/m², Vzz comes out as −15.3 (asymmetry 0.53) at Ce1, +8.0 (asymmetry 0.91) at Ce2 and −13.8 (asymmetry 0.28) at Ce3. That isn't given as a value, since the f shell may be partly filled, and this calculation can't be relied on for which of its orbitals are filled.", "By Löwdin's projections, Cl's p orbital along the axis of Vzz holds 1.85 electrons, and the two across it 1.79 each on average. These counts move charge from anions to cations, so they compare only between sites with like neighbours, and to about 0.03 electron. In our tests an imbalance of under 0.2 electron followed the gradient poorly.", "Where the asymmetry is near 1, Vzz's sign and axis say little.", "The remaining notes are on the crystal's structure and ground state.", "One compound that might be among its lowest competing phases, Ce₁₀OS₁₄ (from the Materials Project, space group I4_1/acd, with 100 atoms in its primitive cell), went uncalculated, so the energy above the hull may be too low.", "The magnetic order is undecided, since the lowest states are too close to rank with confidence.", "The gap depends on the order: in r²SCAN and on the same k-points, another state, with opposed spins and no net moment, has a gap that is 0.09 eV wider."]}, "run_times": {"this_property": ["r²SCAN single point with electric field gradients (22 atoms, 96 k-points, spin-polarised): 40 min on 16 vCPUs (Intel Xeon).", "r²SCAN single point (22 atoms, 96 k-points, spin-polarised): 33 min on 16 vCPUs (Intel Xeon).", "Together these used 19 vCPU-hours."]}}